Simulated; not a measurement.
{"formula": "ScAlO3", "space_group": "Pnma", "property": "relaxed structure and ground state", "method": {"name": "optB88-vdW", "program": "VASP 6.6.1", "in_general": "The crystal is relaxed with density functional theory in VASP, a plane-wave PAW code, using optB88-vdW, a nonlocal van der Waals functional, with spin. DFT starts from a learned potential's guess (PET-MAD or PET-OMat) where that lies near the starting structure, and from the starting structure too where the guess goes far. A few collinear magnetic orders are tried wherever a moment survives, and the relaxation keeps the starting symmetry unless such an order lowers it. All this is at 0 K, for perfectly ordered crystals, without zero-point energy, spin–orbit coupling or a Hubbard U. VASP gives the energies, forces and stresses, and our own optimiser moves the atoms and the cell, with the stress corrected for the finite cutoff."}, "structure": {"cell": {"a": 5.247, "b": 7.258, "c": 4.951}, "sites": [["Sc", "4c", 0.069, 0.25, 0.4783], ["Al", "4a", 0, 0, 0], ["O", "4c", 0.4544, 0.25, 0.6224], ["O", "8d", 0.1945, 0.5624, 0.6911]], "relaxed_in": "optB88-vdW", "starting_structure": "a measured one from the Crystallography Open Database", "before_relaxation": {"space_group": "Pnma", "cell": {"a": 5.231, "b": 7.2, "c": 4.936}, "sites": [["Sc", "4c", 0.0701, 0.25, 0.4794], ["Al", "4a", 0, 0, 0], ["O", "4c", 0.455, 0.25, 0.6201], ["O", "8d", 0.1941, 0.5611, 0.6909]]}}, "values": {"volume_Å3_per_atom": 9.43, "density_g_per_cm3": 4.22, "formation_energy_eV_per_atom": -3.59, "band_gap_eV": 4.63, "least_direct_gap_eV": 4.78, "magnetic_order": "none"}, "measured": ["Measured at 293 K: a = 5.231 Å, b = 7.200 Å and c = 4.936 Å (Yamanaka et al., Journal of Mineralogical and Petrological Sciences 95, 182, 2000; COD 1544886). The relaxed volume is 1.4% larger. In the measured cell, the relaxed fractional coordinates put every atom within 0.02 Å of its measured place."], "notes_on_the_results": {"notes": ["Relaxed ScAlO₃: space group Pnma, 20 atoms in the primitive cell, 9.43 Å³ per atom, 4.22 g/cm³", "Neighbours: Sc has 8 O at 2.07 to 2.59 Å [1 more O at 3.03 Å]. Al has 6 O (2 at 1.89, 2 at 1.92 and 2 at 1.93 Å) [AlO₆ octahedron]. O1 has 2 Al at 1.93 Å and 2 Sc at 2.07 and 2.14 Å. O2 has 2 Al at 1.89 and 1.92 Å (142° apart) and 3 Sc (1 at 2.11, 1 at 2.33 and 1 at 2.59 Å). The shortest Sc–Al distance is 2.90 Å, Sc–Sc 3.46 Å and Al–Al 3.61 Å.", "Formation energy: −3.590 eV per atom, from hcp Sc (space group P6_3/mmc), fcc Al (space group Fm-3m) and O₂ molecules.", "Magnetism: no moments survive from a start with parallel spins.", "Band gap (optB88-vdW): 4.63 eV, indirect, from Γ to a point near k = (0, 0, 0.43). The least direct gap is 4.78 eV, at Γ. Here k is in the reciprocal axes of the conventional cell."]}, "run_times": {"this_calculation": ["VASP, optB88-vdW single point, 2 runs (20 atoms): 49 s (24 k-points, spin-polarised, light settings) and 84 s (96 k-points) on 32 vCPUs (Intel Xeon).", "The learned potential PET-OMat, finite-difference Hessian to precondition DFT's relaxation (20 atoms): 10 s on 4 vCPUs (Intel Xeon).", "VASP, optB88-vdW relaxation (20 atoms, 24 k-points, 3 steps): 1.7 min on 32 vCPUs (Intel Xeon).", "VASP, optB88-vdW single point with band energies (20 atoms, 72 k-points, bands at 121 k-points): 3.0 min on 32 vCPUs (Intel Xeon).", "Together these used 3.7 vCPU-hours."]}}